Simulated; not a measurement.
{"formula": "Bi3InMo2O12", "space_group": "C2/c", "property": "surface energy and band edges", "of": {"face": "(1 1 0)", "termination": "O, with O at 1.41 Å, Mo at 1.53 Å, half a plane of O at 1.88 Å, O at 2.85 Å, O at 3.23 Å, Bi at 3.44 Å and Bi at 4.06 Å beneath it as cut"}, "method": {"name": "r²SCAN on a slab, with HSE06 for the band edges that are marked so", "program": "dft", "known_error": "In our tests on ten faces, ionisation energies were on average 0.4 eV off in HSE06 and 0.8 in r²SCAN, and up to 1.1 and 1.7 too low (MgO), and seven faces' affinities 0.3 and 0.4 eV off on average, and up to 0.9 and 1.2; the surface energy is untested."}, "notes": ["The cut isn't flat, but goes round some atoms.", "The cut breaks 7.4 Bi–O (2.60 to 2.62 Å) bonds per nm², besides 11.1 Bi–O (2.80 to 2.90 Å) contacts, for the two new faces together.", "The slab is bare and stoichiometric. A learned potential (PET-OMat) chose its cut and starting positions, from which r²SCAN relaxed it, with its middle held. A reconstruction may have been missed.", "The remaining notes are on the crystal's structure and ground state.", "With spin–orbit coupling a gap in r²SCAN is usually too narrow, so it needn't be nearer the real one than the gap without."], "caution": "The crystal's structure or ground state is in some doubt; see the notes after the results.", "values": {"surface_energy_J_per_m2": 0.48, "ionisation_energy_eV": 8.34, "electron_affinity_eV": 5.16, "ionisation_energy_hse06_eV": 8.88, "electron_affinity_hse06_eV": 4.92, "gap_at_face_eV": 3.18, "tensile_surface_stress_averaged_over_directions_N_per_m": -0.1, "outer_atoms_move_out_from_slab_middle_A": {"O": -0.21}}, "structure": {"cell": {"a": 17.058, "b": 11.62, "c": 5.37, "beta": 104.87}, "sites": [["Bi", "4e", 0, 0.1601, 0.25], ["Bi", "8f", 0.1563, 0.3822, 0.4352], ["In", "4e", 0, 0.5937, 0.25], ["Mo", "8f", 0.1683, 0.1276, 0.9274], ["O", "8f", 0.0516, 0.2921, 0.5255], ["O", "8f", 0.0854, 0.477, 0.0869], ["O", "8f", 0.0957, 0.0428, 0.7197], ["O", "8f", 0.1159, 0.2146, 0.118], ["O", "8f", 0.2163, 0.2126, 0.7381], ["O", "8f", 0.2466, 0.045, 0.1326]], "relaxed_in": "r²SCAN", "starting_structure": "a guess, made by putting other elements into another crystal's structure, and relaxing or resizing it with learned potentials", "slab": {"atoms": 108, "thickness_A": 28.5, "surface_cell": {"a": 5.37, "b": 10.32, "gamma": 77.8}}}, "ground_state": {"method": "r²SCAN", "program": "dft", "energy_above_hull_meV_per_atom": 0, "magnetic_order": "none"}, "notes_on_the_results": {"notes": ["The values leave out spin–orbit coupling, which takes the crystal's gap from 3.18 to 3.03 eV, and can move both band edges.", "The remaining notes are on the crystal's structure and ground state.", "The ground state's band edges weren't searched for again with spin–orbit coupling, so its gap with that may be too wide.", "Without spin–orbit coupling, a wide gap in r²SCAN of an oxide of Bi is typically within about 10% of the measured edge of absorption."]}, "run_times": {"this_property": ["The learned potential PET-OMat, first guess at the structure, which DFT may not use (36 atoms): 17 s on 4 vCPUs (AMD EPYC).", "The learned potential PET-OMat, screening and relaxations of candidate slabs, 4 runs: from 2.1 min (at most 128 atoms, 1 face) to 17 min (at most 128 atoms, 13 faces) on 16 vCPUs (AMD EPYC), summing to 32 min.", "r²SCAN relaxation in a fixed cell, 6 runs (cell with vacuum): from 69 s (108 atoms, 6 k-points, 6 steps) to 2.2 min (108 atoms, 6 k-points, 7 steps) on 16 vCPUs (Intel Xeon), summing to 9.1 min.", "r²SCAN single point, 10 runs: from 17 s (72 atoms, 3 k-points, cell with vacuum) to 96 s (108 atoms, 8 k-points, cell with vacuum) on 16 vCPUs, summing to 7.5 min.", "r²SCAN single point, 2 runs (36 atoms, 24 k-points): 19 to 24 s each on 4 vCPUs (AMD EPYC).", "r²SCAN single point with band energies, 3 runs (108 atoms, 8 k-points, cell with vacuum): from 86 s (bands at 18 k-points) to 3.1 min (bands at 22 k-points) on 16 vCPUs, summing to 7.2 min.", "r²SCAN single point with band energies, 2 runs (36 atoms, bands at 1 k-point): 11 s (12 k-points) and 14 s (18 k-points) on 4 vCPUs (AMD EPYC).", "HSE06 single point with band energies (36 atoms, 12 k-points, bands at 4 k-points): 38 s on 16 vCPUs (AMD EPYC).", "HSE06 single point, 3 runs (72 atoms, cell with vacuum): from 94 s (3 k-points) to 5.3 min (6 k-points) on 16 vCPUs, summing to 11 min.", "Together these used 18 vCPU-hours.", "These runs were for 3 cuts of its faces together."]}}